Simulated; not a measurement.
{"formula": "Ba2ZnGe2O7", "space_group": "P-42_1m", "property": "point defect", "of": {"defect": "Ni on Zn's site"}, "method": {"name": "HSE06 supercell at one k-point, with the atoms held where r²SCAN left them after a search in PBEsol, and corrected for its size", "program": "VASP 6.6.1, with our DFT code for the band gap and the permittivities, and pydefect 0.10.1 for the correction", "known_error": "Twelve levels of V to Ni in five semiconductors, none an oxide or halide, lay 0.2 eV too near the valence band on average and up to 0.75."}, "notes": ["Charges from +2 to −2 were calculated, in a supercell of 48 atoms whose images lie 10.1 Å apart. There, at one mean-value k-point, away from Γ, VASP relaxed 26 defect structures with PBEsol, and then, with r²SCAN, the best at each charge that the defect held. A relaxation stops, often at its first step in the second functional, once it is predicted to gain under 4 meV more in the first or 8 meV in the second, and that gain is counted. One that runs out of steps may have up to 50 meV left. The size correction (after Kumagai and Oba) uses a static permittivity of 7.9 to 9.5 by axis.", "VASP then ran HSE06 on five of the defect's structures and on the perfect cell, with the atoms held. Those are the states that were stable in r²SCAN or might become so, with any other spin that lay lowest in PBEsol but that neither of the two could hold, and the hybrid hasn't tested any other charge. The valence-band top is the perfect cell's highest level, moved by r²SCAN's step from its k-point to the true top, and the gap of 5.0 eV is HSE06's by our DFT code.", "Where Ni has a partly filled d or f shell, its levels are less sure, since its structures and spins come from semilocal functionals, and a hybrid too can misplace such a shell.", "An electron that might trap itself beside it wasn't sought. Only the nearest neighbours are listed, so longer bonds may be left out.", "The remaining notes are on the crystal's structure and ground state.", "The gap in r²SCAN is typically 20 to 30% too narrow, by our tests."], "caution": "Some of these results are doubtful; see the notes after them.", "structure": {"cell": {"a": 8.364, "c": 5.574}, "sites": [["Ba", "4e", 0.1652, 0.6652, 0.4924], ["Zn", "2a", 0, 0, 0], ["Ge", "4e", 0.3587, 0.8587, 0.0387], ["O", "2c", 0, 0.5, 0.8421], ["O", "4e", 0.3614, 0.8614, 0.7295], ["O", "8f", 0.0798, 0.183, 0.8134]], "relaxed_in": "r²SCAN", "starting_structure": "a calculated one from the Materials Project"}, "values": {"host_band_gap_eV": 5.04, "stable_charges": [1, 0], "transition_levels": [{"charges": "+1/0", "above_valence_band_eV": 1.61, "below_conduction_band_eV": 3.43}]}, "ground_state": {"method": "r²SCAN", "program": "our DFT code", "energy_above_hull_meV_per_atom": 0, "magnetic_order": "none"}, "notes_on_the_results": {"notes": ["As the Fermi level rises through the gap, the defect's charge goes from +1 to 0. (+1/0) lies 1.61 eV above the valence-band top and 3.43 eV below the conduction-band bottom. No negative state was found to be stable in the gap (though the crossing (0/−1) lies only 0.15 eV inside the conduction band).", "Counting from the valence-band top, the study from r²SCAN's energies, in the same gap, has (+2/+1) at 0.05 eV; (+1/0) at 2.03 eV; (0/−1) at 4.94 eV.", "At a charge of 0, with two unpaired electrons and 90% of the atoms' spin on one Ni, it has 4 O at 1.92 to 1.96 Å, where Zn had 4 O at 1.97 Å. At a charge of +1, with three unpaired electrons and 72% of the atoms' spin on one Ni, it has 4 O at 1.86 Å, where Zn had 4 O at 1.97 Å.", "HSE06 often makes so wide a gap too narrow, by a few tenths of an eV or, in the widest, by over 2 eV, so levels may lie further from one edge or both than is given, and one just inside the true gap may be missed."]}, "run_times": {"this_property": ["Our DFT code, r²SCAN single point (24 atoms, 24 k-points): 20 s on 4 vCPUs (AMD EPYC).", "Our DFT code, HSE06 single point (24 atoms, 16 k-points): 74 s on 16 vCPUs (AMD EPYC).", "Our DFT code, r²SCAN single point with band energies (24 atoms, 54 k-points, bands at 4 k-points): 30 s on 4 vCPUs (AMD EPYC).", "Our DFT code, r²SCAN DFPT Γ-point phonons, permittivity and Born charges with their ground state (24 atoms, 24 k-points, further k-points of its own for the field's response): 79 s on 16 vCPUs (AMD EPYC).", "pydefect, finite-size charge corrections, 30 runs: 2 to 3 s each on 4 vCPUs (AMD EPYC), summing to 84 s.", "Its runs, timed or not, include those on the perfect crystal, and the semilocal search for the defect's structures."]}}